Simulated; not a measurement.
{"formula": "Mn3CrSe6", "space_group": "R3", "property": "magnetic ground state among collinear orders", "method": {"name": "r²SCAN", "program": "dft", "known_error": "On metals of V to Ni other than oxides and halides in our tests, it told rightly whether a magnet has a net moment or is an antiferromagnet in 82 of 96, made strong magnets' net moments 14% too large on average, and gave moments to 13 of 22 that have no magnetic order. Its competing phases and elements may have used any of our builds. Put on one zero, their energies agreed within 0.13 meV per atom in nine of ten, but about one magnetic run in fifty ended in another state."}, "notes": ["The moments are spins alone, and a site's is that within a sphere whose radius is about 0.4 of its atom's shortest bond.", "A label such as Mn1 counts that element's sites, in the structure's order.", "The polarisation is averaged over about 0.1 eV.", "Without a U, r²SCAN can turn an insulating sulfide or selenide with moments into a metal, as r²SCAN did GaV₄S₈ in our tests, though most such metals had no gap in HSE06 either.", "r²SCAN can give a metal moments that are too large, or that the real one lacks, and can choose the wrong order."], "caution": "Some of these results are doubtful; see the notes after them.", "structure": {"cell": {"a": 6.466, "c": 17.298}, "sites": [["Mn", "3a", 0, 0, 0], ["Mn", "3a", 0, 0, 0.1902], ["Mn", "3a", 0, 0, 0.4973], ["Cr", "3a", 0, 0, 0.6874], ["Se", "9b", 0.0046, 0.6944, 0.5941], ["Se", "9b", 0.0213, 0.3516, 0.7594]], "relaxed_in": "r²SCAN", "starting_structure": "a calculated one from the Alexandria database"}, "values": {"magnetic_order": "ferromagnetic", "kind_of_order_is_decided_in_this_method": true, "net_moment_μB_per_formula_unit": 15.0, "magnetisation_T": 0.84, "site_moments_μB": {"Mn1": 3.91, "Mn2": 4.05, "Mn3": 3.95, "Cr": 3.07, "Se1": -0.15, "Se2": -0.14}, "spin_polarisation_at_fermi_level_percent": 100, "whole_band_gap_of_the_insulating_spin_eV": 1.28, "list_of_orders": [{"order": "parallel spins", "energy_meV_per_magnetic_atom": 0}, {"order": "Cr opposed to Mn (spins opposed in all of the Cr–Mn3 pairs at 3.29 Å, none of the Mn1–Mn2 pairs at 3.29 Å, all of the Cr–Mn1 pairs at 3.75 Å, all of the Cr–Mn2 pairs at 4.69 Å, none of the Mn1–Mn3 pairs at 4.69 Å and none at 4.75 Å)", "energy_meV_per_magnetic_atom": 74}, {"order": "spins opposed in none of the Cr–Mn3 pairs at 3.29 Å, all of the Mn1–Mn2 pairs at 3.29 Å, none of the Cr–Mn1 pairs at 3.75 Å, none of the Cr–Mn2 pairs at 4.69 Å, all of the Mn1–Mn3 pairs at 4.69 Å and none at 4.75 Å", "energy_meV_per_magnetic_atom": 84}]}, "ground_state": {"method": "r²SCAN", "program": "dft", "energy_above_hull_meV_per_atom": 46}, "notes_on_the_results": {"notes": ["By their coarse meshes of k-points, the list's energies can be several meV off.", "This is the lowest state found from 32 collinear starts. The list's distances and energies, per Mn or Cr atom, are from rougher runs with fewer k-points, on the structure relaxed from parallel spins. With the two compared states relaxed and with the full k-points, the best other state lies 67 meV per Mn or Cr atom higher. The list leaves out further states, from +97 up.", "The Mn ions lie on a symmetry axis and, by a rough count from the net moment, may have their d level partly filled, and no run started from a Jahn–Teller distortion that alternates from ion to ion. So r²SCAN could have missed a gap that needs such a distortion, or an order of the orbitals or charges.", "It is a half-metal, with its gap in the minority spin."]}}